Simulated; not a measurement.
{"formula": "Ca6Co3FeO12", "space_group": "C2", "property": "band gap and magnetic moments under pressure", "method": {"name": "r²SCAN+U (U = 2.3 eV on Co and 2.5 eV on Fe), from cells of slightly less and more volume with the shape and atoms relaxed, at 0 K", "program": "dft", "known_error": "In our tests of r²SCAN on nine mostly stiff crystals without moments, the gap's dE/d ln V was on average 1.0 eV from the measured one and its dE/dP 7 meV per GPa, though a soft crystal's error per GPa can be many times that, and those tests say nothing of a magnet's slopes."}, "notes": ["The remaining notes are on the crystal's structure and ground state.", "In our tests on oxides, the gap in r²SCAN with a U missed measured ones by 0.5 eV on average, and was about as often too wide as too narrow.", "r²SCAN+U can choose the wrong magnetic order, or give one to a crystal that really has none.", "With a U, an order of the d orbitals can distort a crystal far more than it really does."], "caution": "Some of these results are doubtful; see the notes after them.", "values": {"gap_slope_with_pressure_meV_per_GPa": -4.6, "gap_slope_with_log_volume_eV": 0.67, "least_direct_gap_slope_with_log_volume_eV": 0.71, "log_moment_slope_with_log_volume": 0.06, "hydrostatic_bulk_modulus_GPa": 144}, "structure": {"cell": {"a": 8.673, "b": 9.051, "c": 6.288, "beta": 93.54}, "sites": [["Ca", "2a", 0, 0, 0], ["Ca", "2b", 0, 0.2401, 0.5], ["Ca", "4c", 0.1826, 0.5542, 0.6318], ["Ca", "4c", 0.1827, 0.6835, 0.1315], ["Co", "2a", 0, 0.3641, 0], ["Co", "4c", 0.2493, 0.3704, 0.2506], ["Fe", "2b", 0, 0.8705, 0.5], ["O", "4c", 0.0592, 0.7716, 0.7901], ["O", "4c", 0.0611, 0.4708, 0.2922], ["O", "4c", 0.124, 0.0347, 0.6589], ["O", "4c", 0.1242, 0.2054, 0.1598], ["O", "4c", 0.2201, 0.4341, 0.9613], ["O", "4c", 0.2226, 0.8048, 0.4597]], "relaxed_in": "r²SCAN+U (U = 2.3 eV on Co and 2.5 eV on Fe)", "starting_structure": "a calculated one from the Materials Project"}, "ground_state": {"method": "r²SCAN+U", "program": "dft", "energy_above_hull_meV_per_atom": 11, "band_gap_eV": 1.47, "magnetic_order": "antiferromagnetic", "kind_of_order_is_decided_in_this_method": false}, "notes_on_the_results": {"notes": ["With 2% less and more volume (steps of 0.02 in ln V), and the shape and atoms relaxed, in the same magnetic order, the pressure changes by +3.02 and −2.76 GPa, which is a bulk modulus of 144 GPa. Each 1% of volume changes a by 0.31%, b by 0.35% and c by 0.34%, and the angles too.", "The r²SCAN+U gap changes by −14 meV when squeezed and by +13 meV when stretched, so dE/d ln V is 0.67 eV and dE/dP is −4.6 meV per GPa.", "The least direct gap changes by −15 meV when squeezed and by +14 meV when stretched, so its dE/d ln V is 0.71 eV and its dE/dP is −4.9 meV per GPa.", "The integral of the spin density's size, which is 0.42 μB per atom, changes by −0.11% when squeezed and by +0.14% when stretched, so d ln m/d ln V is 0.06.", "A slope of under 1 eV in the volume is within the method's error, so even its sign is unsure.", "The remaining notes are on the crystal's structure and ground state.", "The crystal's relaxation began in space group R32 with 22 atoms in the primitive cell, and didn't keep that symmetry."]}, "run_times": {"this_property": ["r²SCAN+U relaxation in a fixed cell, 7 runs (44 atoms, 72 k-points, spin-polarised): from 89 s (2 steps) to 4.9 min (5 steps) on 16 vCPUs (AMD EPYC), summing to 23 min.", "r²SCAN+U single point with band energies, 3 runs (44 atoms, 72 k-points, bands at 29 k-points, spin-polarised): 1.7 to 2.3 min each on 16 vCPUs (AMD EPYC), summing to 5.9 min.", "Together these used 7.6 vCPU-hours."]}}